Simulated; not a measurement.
{"formula": "YMg3Pd4", "space_group": "P4/mmm", "property": "relaxed structure and formation energy", "method": {"name": "r²SCAN", "program": "dft", "known_error": "On alloys and other crystals with few anions or none in our tests, it missed measured formation enthalpies by 0.05 eV per atom and volumes by 1.5% on average. Its competing phases and elements may have used any of our builds. Put on one zero, their energies agreed within 0.13 meV per atom in nine of ten, but about one magnetic run in fifty ended in another state."}, "notes": ["A learned potential took the relaxation's first steps, and DFT finished it. No distortion of lower symmetry was looked for, except any that an order of spins or orbitals brings, so the crystal may be unstable against one.", "The hull is built from a list of measured and predicted phases of these elements, in the same method. Most of those were relaxed by a learned potential and then loosely by DFT, which in a few left the potential's cell as it was.", "In our tests the cohesive energies of 22 transition metals missed by 0.4 eV per atom on average, and a compound carries its elements' errors in proportion.", "The states at the Fermi level are averaged over about 0.1 eV.", "A label such as Mg1 counts that element's sites, in the structure's order.", "The formation energy is relative to hcp Y (ferromagnetic in r²SCAN, unlike the real metal; the moments lower that metal by about 40 meV per Y atom), hcp Mg and fcc Pd (ferromagnetic in r²SCAN, unlike the real metal; the moments lower that metal by about 10 meV per Pd atom).", "Our list of phases has no other structure of this formula, so none was compared."], "structure": {"cell": {"a": 4.647, "c": 6.408}, "sites": [["Y", "1a", 0, 0, 0], ["Mg", "1b", 0, 0, 0.5], ["Mg", "1c", 0.5, 0.5, 0], ["Mg", "1d", 0.5, 0.5, 0.5], ["Pd", "4i", 0, 0.5, 0.2661]], "relaxed_in": "r²SCAN", "before_relaxation": {"source": "a calculated one from the Alexandria database", "space_group": "P4/mmm", "cell": {"a": 4.676, "c": 6.479}, "sites": [["Y", "1a", 0, 0, 0], ["Mg", "1b", 0, 0, 0.5], ["Mg", "1c", 0.5, 0.5, 0], ["Mg", "1d", 0.5, 0.5, 0.5], ["Pd", "4i", 0, 0.5, 0.2658]]}}, "values": {"formation_energy_eV_per_atom": -0.745, "energy_above_hull_meV_per_atom": 24, "cohesive_energy_eV_per_atom": 3.95, "band_gap_eV": 0.0, "states_at_fermi_level_per_eV_per_atom": 0.31, "unenhanced_sommerfeld_coefficient_mJ_per_K2_per_mol_of_atoms": 0.74, "density_g_per_cm3": 7.05, "volume_Å3_per_atom": 17.3, "magnetic_order": "none", "dimensions_of_bonding": 3, "is_polar": false, "nearest_neighbours_Å": {"Mg–Pd": 2.77, "Y–Pd": 2.88}, "neighbours": {"Y": "8 Pd at 2.88 Å and 6 Mg (2 at 3.20 and 4 at 3.29 Å)", "Mg1": "8 Pd at 2.77 Å and 2 Y at 3.20 Å", "Mg2": "8 Pd at 2.88 Å, 2 Mg at 3.20 Å and 4 Y at 3.29 Å", "Mg3": "8 Pd at 2.77 Å and 6 Mg (2 at 3.20 and 4 at 3.29 Å)", "Pd": "6 Mg (4 at 2.77 and 2 at 2.88 Å), 2 Y at 2.88 Å and 5 Pd (1 at 3.00 and 4 at 3.29 Å)"}, "lowest_mixture_of_other_formulas": [{"formula": "MgPd", "space_group": "Pm-3m", "share_of_atoms": 0.75, "formation_energy_eV_per_atom": -0.717, "structure_is_from": "the Materials Project"}, {"formula": "YPd", "space_group": "Cmcm", "share_of_atoms": 0.25, "formation_energy_eV_per_atom": -0.921, "structure_is_from": "the Materials Project"}], "energy_above_that_mixture_meV_per_atom": 24}, "notes_on_the_results": {"notes": ["The relaxed crystal is itself among the listed phases, one from Alexandria.", "No lower state came from starting with parallel spins."]}, "run_times": {"relaxation_and_ground_state": ["The learned potential PET-MAD, first guess at the structure, which DFT may not use (8 atoms): 10 s on 4 vCPUs (AMD EPYC).", "r²SCAN single point, 5 runs (8 atoms): from 7 s (64 k-points, spin-polarised) to 14 s (640 k-points) on 4 vCPUs (AMD EPYC), summing to 52 s.", "r²SCAN relaxation (8 atoms, 256 k-points, 6 steps): 16 s on 4 vCPUs (AMD EPYC).", "r²SCAN relaxation (8 atoms, 640 k-points, 4 steps): 11 s on 16 vCPUs (AMD EPYC).", "r²SCAN single point with band energies (8 atoms, 300 k-points, bands at 157 k-points): 17 s on 4 vCPUs (AMD EPYC).", "Together these used 9.3 vCPU-minutes."]}}